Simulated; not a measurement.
{"material": "amorphous SiO₂/largely crystalline HfO₂ with an oxide layer of 50% Al and 50% La", "family": "dipole layers between amorphous silica and largely crystalline hafnia", "design": {"dopant": "Al", "codopant": "La", "share": 50}, "added_cations_1e14_per_cm2": {"Al": 3.63, "La": 3.63}, "method": "Learned potentials made this structure. NEP89 quenched the two films, and PET-MAD relaxed them, and then, with every mass set to 25 u, melted the middle of the stack at 5000 K, held it at 3200 K for 4.5 ps, cooled it to 1400 K in 9 ps and then to 100 K, and relaxed it. r²SCAN at 500 eV (PAW, Γ point, dipole correction) then relaxed it for up to 12 steps, towards 0.12 eV/Å. Atoms tagged 0 stayed where the potentials put them, and those tagged 2 moved as one body. The undoped stacks' and crystalline oxides' values were calculated beforehand in the DFT code, with the same PAW files. A threshold shift is the vacuum step of a blank, which is the same stack with a layer of HfO₂, less this stack's.", "check_against_measurements": "This method missed its check: for six elements, differences between mean shifts were 0.32 V off, where 0.25 was allowed and predicting no change gives 0.44. That supports a large change's direction, and not its size. The other quantities are unchecked. Measured with Al alone, in other stacks: +40 mV for each 10¹⁴/cm² (Suarez-Segovia et al., IEEE Electron Device Letters), and +0.12 V for 0.56 nm of its oxide (Zheng et al., IEEE Transactions on Electron Devices, 2022).", "limits": "There is no silicon channel, gate metal or fixed charge, and the layer was put at the interface by hand. The potentials have no explicit long-range electrostatics. PET-MAD's energies favour large dipoles more than r²SCAN's do, so it probably exaggerates differences between layers. The slab's free faces can set its gap. The melt's height is fixed by an assumed volume for each oxide, which the added thickness mostly repeats.", "note": "This is one small glass. Its step scatters from glass to glass by 0.6 to 1.2 V, depending on the layer, so only the mean of many is a prediction. A state's shares are as the DFT code divides it among the atoms, and another division would give other shares.", "zero_of_the_shifts": "The blank only adds HfO₂ to HfO₂, which should shift nothing, yet its vacuum step lies 0.26 ± 0.05 V from that of the stack with no layer, for an unknown cause. So the zero of these shifts is unsure by about that much, and those from the blank were mostly more negative than the measured ones.", "threshold_shift_of_all_cells_V": {"mean": -0.405, "standard_error": 0.08, "cells": 128, "mean_from_the_stack_with_no_layer": -0.14}, "r2SCAN": {"vacuum_step_hafnia_less_silica_eV": -1.347, "slab_gap_eV": 4.291, "highest_filled_state_shares": {"O": 0.95, "Si": 0.0, "Hf": 0.05, "Al": 0.0, "La": 0.0}, "lowest_empty_state_shares": {"O": 0.45, "Si": 0.01, "Hf": 0.4, "Al": 0.02, "La": 0.13}, "threshold_shift_V": -0.173, "largest_force_left_eV_per_angstrom": 0.104, "dopants": {"Al": {"effective_coordination_number": 4.22, "oxygen_bond_angstrom": 1.776, "share_of_its_oxygens_on_Si": 0.24, "share_of_its_oxygens_on_Hf": 0.76}, "La": {"effective_coordination_number": 5.07, "oxygen_bond_angstrom": 2.415, "share_of_its_oxygens_on_Si": 0.39, "share_of_its_oxygens_on_Hf": 0.61}}, "Si_O_Si_bridges": 44, "oxygens_on_one_Si": 8, "O_O_bonds": 0}, "structure_from_the_learned_potentials": {"cell_angstrom": [10.5, 10.5, 29.0], "elements": "O Si O Si O O O Si O O Si Si O O Si Si O Si O Si O O O O O O Si O O Si Si O Si O O O O O O O O O Si O Si Si Si Si O O O O O O O O Si Si O O O O Si Si O O Si O O O O Si O O Hf O Hf O O O O O O O Hf Hf O Hf O O O O O O O O O O O Hf O Hf O O O Hf Hf O Hf O Hf O O O O Hf O O O O O Hf Hf Hf O Hf O Hf O O O O O Hf Hf O Hf Hf Hf O Hf O Hf O O O Al Al O O O O O La O La O O O Al O La La Al", "tags": "10011010111001110001011000111001110010000001100101111000100010110011111012112111111111122212211122222221211122212221212122211111222121122221112211111111111111111111", "positions_angstrom": [[6.141, 1.637, 12.325], [8.084, 5.656, 6.612], [2.458, 1.23, 7.808], [1.416, 0.805, 12.2], [3.968, 6.042, 9.938], [4.621, 7.228, 5.517], [2.38, 3.102, 9.866], [8.967, 0.831, 7.196], [6.064, 6.325, 12.723], [5.645, 8.082, 10.592], [2.839, 3.364, 11.378], [7.81, 8.662, 6.813], [7.625, 8.585, 8.446], [8.42, 7.261, 10.56], [2.96, 6.286, 11.19], [6.502, 9.104, 9.584], [8.011, 5.58, 8.24], [2.859, 3.557, 5.779], [8.404, 7.239, 6.285], [6.932, 5.414, 13.761], [5.014, 1.647, 7.254], [9.89, 9.422, 10.911], [7.016, 3.892, 11.281], [6.356, 9.006, 6.181], [0.539, 3.223, 7.976], [4.599, 8.04, 7.98], [5.888, 2.724, 11.194], [9.269, 4.842, 10.511], [8.646, 5.582, 18.926], [5.016, 5.669, 5.931], [3.93, 6.607, 8.406], [8.251, 8.617, 12.942], [1.21, 7.401, 9.197], [2.416, 4.89, 11.88], [9.648, 1.973, 6.247], [4.716, 5.544, 7.509], [1.103, 0.697, 10.579], [10.43, 6.488, 8.964], [6.643, 5.344, 5.847], [5.637, 10.237, 8.77], [2.336, 6.854, 8.164], [2.965, 3.714, 7.39], [6.07, 1.26, 8.401], [8.432, 5.294, 13.062], [5.32, 7.676, 12.169], [10.417, 3.417, 6.458], [4.815, 8.59, 6.451], [8.514, 8.729, 11.38], [9.85, 0.458, 8.49], [7.446, 9.783, 10.695], [0.019, 0.81, 13.054], [2.086, 2.327, 12.358], [1.662, 7.103, 10.733], [3.967, 4.629, 5.184], [7.546, 1.38, 7.754], [0.984, 8.976, 9.056], [9.552, 1.957, 13.62], [3.644, 0.997, 6.666], [3.87, 9.921, 6.236], [9.304, 4.615, 6.227], [4.432, 3.382, 11.46], [1.226, 3.705, 5.475], [8.956, 6.104, 9.524], [8.502, 4.247, 11.784], [8.76, 9.914, 6.408], [3.258, 1.998, 5.419], [0.151, 10.196, 9.712], [3.724, 7.227, 12.249], [5.926, 2.197, 9.68], [9.331, 2.991, 12.371], [2.348, 10.2, 12.859], [2.073, 2.758, 8.342], [3.103, 2.087, 17.932], [3.257, 9.205, 21.994], [8.073, 5.618, 16.882], [1.372, 5.306, 19.496], [1.505, 8.091, 22.28], [1.546, 7.806, 20.078], [5.058, 0.063, 19.813], [4.12, 3.794, 15.781], [8.391, 0.075, 19.892], [6.438, 3.902, 14.025], [4.972, 2.637, 20.179], [5.133, 5.316, 20.198], [3.272, 1.023, 19.711], [3.326, 6.316, 19.717], [3.42, 7.407, 18.07], [10.256, 0.178, 23.383], [8.504, 4.275, 23.809], [5.003, 4.275, 23.816], [4.953, 8.689, 16.18], [8.507, 1.469, 23.758], [1.508, 9.529, 23.806], [5.057, 7.826, 20.039], [3.604, 4.652, 18.384], [1.56, 2.591, 20.137], [10.255, 9.205, 21.993], [8.504, 9.527, 23.809], [5.005, 6.718, 23.759], [3.257, 5.425, 23.385], [10.252, 1.428, 21.798], [3.257, 0.174, 23.385], [1.502, 6.719, 23.752], [8.451, 2.527, 20.121], [1.501, 1.471, 23.755], [10.15, 1.226, 19.676], [10.25, 6.511, 19.725], [9.774, 6.379, 15.772], [6.756, 0.176, 23.385], [3.258, 3.955, 21.994], [8.504, 2.84, 22.283], [8.507, 7.834, 20.155], [6.751, 3.956, 21.995], [3.257, 1.428, 21.803], [5.006, 9.526, 23.812], [1.779, 3.62, 18.384], [6.75, 6.679, 21.803], [6.87, 7.728, 18.088], [6.753, 9.207, 21.993], [1.512, 0.059, 19.903], [10.255, 6.677, 21.798], [8.504, 8.091, 22.282], [6.754, 5.424, 23.387], [1.49, 9.104, 18.396], [6.259, 5.227, 17.97], [8.416, 9.18, 18.412], [3.275, 10.044, 18.107], [5.059, 9.027, 18.229], [1.508, 4.277, 23.808], [3.257, 6.678, 21.801], [5.009, 1.469, 23.761], [10.266, 7.68, 18.112], [8.507, 6.716, 23.753], [4.664, 2.19, 16.565], [6.753, 6.49, 19.682], [10.256, 3.953, 21.993], [5.005, 8.088, 22.284], [1.507, 2.839, 22.281], [10.256, 5.425, 23.382], [5.974, 2.59, 17.984], [6.737, 1.309, 19.615], [6.743, 10.34, 17.961], [5.004, 2.838, 22.285], [6.754, 1.43, 21.801], [10.35, 2.757, 14.802], [2.612, 6.524, 14.873], [6.533, 2.158, 13.93], [10.205, 8.001, 16.31], [8.519, 3.832, 16.544], [1.263, 8.801, 16.272], [8.142, 1.404, 14.196], [10.233, 10.193, 18.261], [5.33, 8.82, 13.293], [3.087, 8.861, 14.507], [5.598, 1.215, 15.108], [7.041, 9.493, 14.754], [8.714, 8.923, 16.329], [0.046, 2.37, 18.012], [0.986, 4.262, 16.617], [5.23, 4.0, 18.974], [6.879, 6.147, 15.24], [0.93, 5.187, 14.499], [4.438, 6.018, 16.276], [10.086, 3.118, 16.504]]}, "structure_after_r2SCAN": {"cell_angstrom": [10.5, 10.5, 29.0], "elements": "O Si O Si O O O Si O O Si Si O O Si Si O Si O Si O O O O O O Si O O Si Si O Si O O O O O O O O O Si O Si Si Si Si O O O O O O O O Si Si O O O O Si Si O O Si O O O O Si O O Hf O Hf O O O O O O O Hf Hf O Hf O O O O O O O O O O O Hf O Hf O O O Hf Hf O Hf O Hf O O O O Hf O O O O O Hf Hf Hf O Hf O Hf O O O O O Hf Hf O Hf Hf Hf O Hf O Hf O O O Al Al O O O O O La O La O O O Al O La La Al", "tags": "10011010111001110001011000111001110010000001100101111000100010110011111012112111111111122212211122222221211122212221212122211111222121122221112211111111111111111111", "positions_angstrom": [[6.269, 1.654, 12.201], [8.084, 5.656, 6.612], [2.458, 1.23, 7.808], [1.482, 0.825, 12.092], [3.972, 5.997, 9.912], [4.621, 7.228, 5.517], [2.426, 3.132, 9.847], [8.967, 0.831, 7.196], [6.153, 6.264, 12.536], [5.66, 8.013, 10.469], [2.894, 3.381, 11.354], [7.81, 8.662, 6.813], [7.625, 8.585, 8.446], [8.451, 7.225, 10.542], [2.987, 6.29, 11.159], [6.512, 9.1, 9.566], [8.011, 5.58, 8.24], [2.859, 3.557, 5.779], [8.404, 7.239, 6.285], [7.069, 5.423, 13.59], [5.014, 1.647, 7.254], [9.902, 9.441, 10.885], [7.069, 3.926, 11.154], [6.356, 9.006, 6.181], [0.539, 3.223, 7.976], [4.599, 8.04, 7.98], [5.928, 2.77, 11.129], [9.352, 4.783, 10.4], [8.869, 5.805, 18.642], [5.016, 5.669, 5.931], [3.93, 6.607, 8.406], [8.397, 8.529, 12.919], [1.208, 7.403, 9.19], [2.44, 4.902, 11.858], [9.648, 1.973, 6.247], [4.716, 5.544, 7.509], [1.114, 0.746, 10.492], [10.43, 6.488, 8.964], [6.643, 5.344, 5.847], [5.637, 10.237, 8.77], [2.336, 6.854, 8.164], [2.965, 3.714, 7.39], [6.07, 1.26, 8.401], [8.569, 5.262, 12.91], [5.399, 7.624, 12.047], [10.417, 3.417, 6.458], [4.815, 8.59, 6.451], [8.564, 8.685, 11.355], [9.85, 0.458, 8.49], [7.441, 9.719, 10.727], [0.115, 0.772, 12.985], [2.13, 2.341, 12.31], [1.684, 7.114, 10.728], [3.967, 4.629, 5.184], [7.546, 1.38, 7.754], [0.984, 8.976, 9.056], [9.661, 1.958, 13.495], [3.644, 0.997, 6.666], [3.87, 9.921, 6.236], [9.304, 4.615, 6.227], [4.481, 3.417, 11.484], [1.226, 3.705, 5.475], [8.97, 6.079, 9.5], [8.576, 4.183, 11.654], [8.76, 9.914, 6.408], [3.258, 1.998, 5.419], [0.16, 10.206, 9.688], [3.801, 7.213, 12.185], [5.867, 2.254, 9.616], [9.363, 2.889, 12.188], [2.473, 10.221, 12.636], [2.073, 2.758, 8.342], [3.258, 2.288, 17.659], [3.484, 9.442, 21.693], [8.264, 5.815, 16.623], [1.581, 5.522, 19.195], [1.732, 8.328, 21.978], [1.762, 8.023, 19.792], [5.274, 0.292, 19.524], [4.244, 3.941, 15.499], [8.6, 0.299, 19.605], [6.6, 3.915, 13.902], [5.188, 2.865, 19.883], [5.339, 5.53, 19.922], [3.48, 1.243, 19.428], [3.524, 6.507, 19.436], [3.643, 7.604, 17.81], [10.483, 0.415, 23.081], [8.731, 4.513, 23.507], [5.23, 4.512, 23.515], [5.16, 8.818, 15.942], [8.734, 1.707, 23.456], [1.734, 9.767, 23.505], [5.294, 8.05, 19.753], [3.805, 4.847, 18.107], [1.788, 2.816, 19.848], [10.482, 9.443, 21.692], [8.731, 9.765, 23.507], [5.232, 6.955, 23.458], [3.484, 5.662, 23.083], [10.479, 1.665, 21.496], [3.484, 0.412, 23.084], [1.729, 6.956, 23.45], [8.662, 2.755, 19.821], [1.728, 1.708, 23.454], [10.361, 1.429, 19.398], [10.468, 6.728, 19.435], [9.927, 6.603, 15.511], [6.982, 0.413, 23.083], [3.485, 4.193, 21.692], [8.731, 3.077, 21.981], [8.736, 8.057, 19.861], [6.978, 4.194, 21.694], [3.484, 1.666, 21.501], [5.233, 9.764, 23.51], [1.962, 3.834, 18.091], [6.977, 6.916, 21.501], [7.102, 7.922, 17.79], [6.98, 9.444, 21.691], [1.738, 0.269, 19.626], [10.482, 6.915, 21.497], [8.731, 8.328, 21.981], [6.981, 5.662, 23.085], [1.709, 9.323, 18.119], [6.46, 5.426, 17.708], [8.634, 9.39, 18.138], [3.498, 10.257, 17.81], [5.27, 9.229, 17.966], [1.735, 4.514, 23.507], [3.484, 6.916, 21.5], [5.236, 1.706, 23.46], [10.514, 7.888, 17.825], [8.734, 6.954, 23.451], [4.8, 2.361, 16.313], [6.959, 6.698, 19.393], [10.483, 4.191, 21.692], [5.232, 8.326, 21.982], [1.734, 3.077, 21.98], [10.483, 5.662, 23.08], [6.149, 2.8, 17.68], [6.952, 1.529, 19.308], [6.958, 10.534, 17.676], [5.231, 3.076, 21.984], [6.981, 1.668, 21.5], [10.489, 2.834, 14.584], [2.692, 6.667, 14.703], [6.671, 2.18, 13.793], [10.418, 8.205, 16.042], [8.702, 4.037, 16.255], [1.464, 9.03, 16.003], [8.262, 1.422, 14.112], [10.454, 10.402, 17.996], [5.47, 8.791, 13.13], [3.265, 8.988, 14.318], [5.661, 1.262, 14.912], [7.158, 9.554, 14.623], [8.946, 9.135, 16.088], [0.227, 2.576, 17.762], [1.125, 4.438, 16.345], [5.437, 4.217, 18.685], [7.021, 6.253, 15.008], [1.01, 5.349, 14.228], [4.588, 6.158, 16.013], [10.244, 3.283, 16.255]]}, "run_times": ["melt and quench of 2 cells with the learned potential PET-MAD, 64 runs (164 atoms): 2,289 to 4,539 s each on 4 vCPUs (AMD EPYC, Intel Xeon).", "r²SCAN relaxation, 128 runs (164 atoms): 127 to 995 s each on 16 vCPUs (AMD EPYC, Intel Xeon).", "HSE06 single point, 4 runs (164 atoms): 463 to 758 s each on 16 vCPUs (AMD EPYC)."]}